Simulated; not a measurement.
{"formula": "Yb2ZnSe4", "space_group": "Fd-3m", "property": "relaxed structure and formation energy", "method": {"name": "r²SCAN+rVV10", "program": "our DFT code", "known_error": "On compounds with a large volume per atom in our tests, it missed measured formation enthalpies by 0.06 eV per atom and volumes by 1.7% on average. Its competing phases and elements may have used any of our builds. Put on one zero, their energies agreed within 0.13 meV per atom in nine of ten, but about one magnetic run in fifty ended in another state."}, "notes": ["A learned potential took the relaxation's first steps, and DFT finished it. No distortion of lower symmetry was looked for, except any that an order of spins or orbitals brings, so the crystal may be unstable against one.", "The values with spin–orbit coupling rest on a further run, with no atom moved and the spins started along c. All the others leave it out. In our tests on six compounds, our DFT code and VASP differed by 0.01 eV per atom on average in the coupling's effect on the formation energy.", "The hull is built from a list of measured and predicted phases of these elements, in the same method. Most of those were relaxed by a learned potential and then loosely by DFT, which in a few left the potential's cell as it was.", "The formation energy is relative to fcc Yb, hcp Zn and trigonal Se.", "A real form can lie above another if it is made at high pressure or temperature. DFT can also misrank two forms, as r²SCAN puts rutile above anatase, and hcp Co above bcc.", "r²SCAN binds trivalent Yb too weakly, by about 0.6 eV for each Yb atom beyond its usual error, and divalent YbCl₂ by 0.4, in our tests against measurement. It also puts Yb's filled 4f levels too high, which narrows the gap of a compound of divalent Yb or closes it.", "r²SCAN+rVV10 can give a metal moments that are too large, or that the real one lacks, and can choose the wrong order."], "caution": "Some of these results are doubtful; see the notes after them.", "structure": {"origin_choice": 2, "cell": {"a": 11.292}, "sites": [["Yb", "16c", 0, 0, 0], ["Zn", "8b", 0.375, 0.375, 0.375], ["Se", "32e", 0.2492, 0.2492, 0.2492]], "relaxed_in": "r²SCAN+rVV10", "before_relaxation": {"source": "a calculated one from the Materials Project", "space_group": "Fd-3m", "origin_choice": 2, "cell": {"a": 11.554}, "sites": [["Yb", "16c", 0, 0, 0], ["Zn", "8b", 0.375, 0.375, 0.375], ["Se", "32e", 0.2513, 0.2513, 0.2513]]}}, "values": {"formation_energy_eV_per_atom": -1.526, "energy_above_hull_meV_per_atom": 95, "cohesive_energy_eV_per_atom": 3.95, "band_gap_eV": 0.0, "states_at_fermi_level_per_eV_per_atom": 0.38, "unenhanced_sommerfeld_coefficient_mJ_per_K2_per_mol_of_atoms": 0.89, "density_g_per_cm3": 6.71, "volume_Å3_per_atom": 25.71, "magnetic_order": "antiferromagnetic", "kind_of_order_is_decided_in_this_method": true, "net_moment_μB_per_formula_unit": 0.0, "formation_energy_with_spin_orbit_eV_per_atom": -1.549, "band_gap_with_spin_orbit_eV": 0.0, "states_at_fermi_level_with_spin_orbit_per_eV_per_atom": 0.55, "dimensions_of_bonding": 3, "is_polar": false, "nearest_neighbours_Å": {"Zn–Se": 2.46, "Yb–Se": 2.81}, "neighbours": {"Yb": "6 Se at 2.81 Å [YbSe₆ octahedron]", "Zn": "4 Se at 2.46 Å [ZnSe₄ tetrahedron]", "Se": "1 Zn at 2.46 Å and 3 Yb at 2.81 Å"}, "shortest_distances_of_other_pairs_Å": {"Yb–Yb": 3.99}, "lowest_mixture_of_other_formulas": [{"formula": "Yb3Se4", "space_group": "C2/m", "share_of_atoms": 0.667, "formation_energy_eV_per_atom": -2.077, "structure_is_by_analogy": true}, {"formula": "ZnSe", "space_group": "F-43m", "share_of_atoms": 0.286, "formation_energy_eV_per_atom": -0.828, "structure_is_from": "the Materials Project"}, {"formula": "Se", "share_of_atoms": 0.048}], "energy_above_that_mixture_meV_per_atom": 95}, "notes_on_the_results": {"notes": ["The states at the Fermi level are averaged over about 0.1 eV. Its bands overlap so little that this average may be what gives it most of them, so they and the Sommerfeld coefficient are only rough.", "Through its 6 Se, Yb shares edges with 6 Yb, and corners with 6 Zn. Through its 4 Se, Zn shares corners with 12 Yb.", "Another structure of this formula, one built by analogy with a form of Yb₂ZnS₄, in space group Pnma, lies 10 meV per atom below the crystal. That structure has a formation energy of −1.536 eV per atom and 26.2 Å³ per atom, and is listed with 28 atoms in its primitive cell. On its own mesh of k-points, that structure's gap is zero in r²SCAN+rVV10 (a full calculation may find another magnetic order, and a gap that differs by about 1 eV).", "The relaxed crystal is itself among the listed phases, one from the Materials Project, and the Materials Project or the COD lists a sample in its space group.", "Any gap is under 0.05 eV, as the valence and conduction bands touch or nearly do.", "Spin–orbit coupling's change in the states at the Fermi level is so large that it may come from a sharp peak in the density of states, and is then unreliable.", "With an open 4f shell on Yb, the crystal may really have a gap: in our tests r²SCAN left none in NaYbS₂, to which HSE06 gave 2.2 eV."]}, "run_times": {"relaxation_and_ground_state": ["Our DFT code, r²SCAN+rVV10 single point, 9 runs (14 atoms): from 13 s (5×5×5 k-mesh, light settings) to 28 s (4×4×4 k-mesh, spin-polarised, light settings) on 4 vCPUs (AMD EPYC), summing to 3.5 min.", "Our DFT code, r²SCAN+rVV10 single point, 11 runs (spin-polarised): from 7 s (14 atoms, 4×4×4 k-mesh, light settings) to 83 s (28 atoms, 216 k-points) on 16 vCPUs, summing to 4.0 min.", "Our DFT code, r²SCAN+rVV10 relaxation (14 atoms, 5×5×5 k-mesh, spin-polarised, 5 steps): 17 s on 16 vCPUs (AMD EPYC).", "Our DFT code, r²SCAN+rVV10 single point with band energies (28 atoms, 216 k-points, bands at 58 k-points, spin-polarised): 2.8 min on 16 vCPUs (AMD EPYC).", "Our DFT code, r²SCAN+rVV10 single point with density of states (28 atoms, 32 k-points, 256-point k-mesh for the density of states, spin-polarised): 62 s on 16 vCPUs (AMD EPYC).", "Our DFT code, r²SCAN+rVV10+SOC single point with density of states (28 atoms, 32 k-points, 256-point k-mesh for the density of states): 4.4 min on 16 vCPUs (AMD EPYC).", "Together these used 3.6 vCPU-hours."]}}